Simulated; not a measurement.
{"formula": "Ba3CuPu2O9", "space_group": "C2/m", "property": "magnetic ground state among collinear orders", "method": {"name": "r²SCAN", "program": "dft", "known_error": "On compounds of Ce, Yb and the actinides in our tests, it told rightly whether a magnet has a net moment or is an antiferromagnet in 29 of 41, and gave moments to 30 of 43 that have no magnetic order."}, "notes": ["The moments are spins alone, and a site's is that within a sphere whose radius is about 0.4 of its atom's shortest bond.", "A label such as O1 counts that element's sites, in the structure's order.", "The values with spin–orbit coupling rest on a further run, with no atom moved and the spins started along c. All the others leave it out. A small change in an actinide's spin doesn't show that the coupling matters little.", "r²SCAN binds monovalent Cu in oxides too weakly against divalent Cu and the metal, by about 0.1 eV for each Cu atom in our test against measurement. So it makes Cu₂O unstable against CuO and Cu, though the real one is stable.", "A partly filled 5f shell has several states in r²SCAN, and a calculation can end in one that is up to 0.1 eV per atom above the lowest, with another gap and another ranking of the magnetic orders. An order of the 5f electrons can distort a crystal far more here than it really does: in our tests it strained a cubic one by 3.5%.", "The moments on plutonium are the spins alone, without the orbital moment, which opposes the spin and is usually as large or larger. The real moments on plutonium, and their order, may be quite different, or they may vanish.", "r²SCAN puts the filled 5f levels of plutonium too high and the empty ones too low, so the real gap may be much wider than r²SCAN's, as it was by 1.5 to 2 eV in our tests of three dioxides."], "caution": "Some of these results are doubtful; see the notes after them.", "structure": {"cell": {"a": 10.596, "b": 5.874, "c": 7.387, "beta": 93.08}, "sites": [["Ba", "2a", 0, 0, 0], ["Ba", "4i", 0.3302, 0, 0.656], ["Cu", "2c", 0, 0, 0.5], ["Pu", "4i", 0.3412, 0, 0.1778], ["O", "2b", 0, 0.5, 0], ["O", "4e", 0.25, 0.25, 0], ["O", "4i", 0.1874, 0, 0.3313], ["O", "8j", 0.0727, 0.2393, 0.6644]], "relaxed_in": "r²SCAN", "starting_structure": "a calculated one from the Alexandria database"}, "values": {"magnetic_order": "antiferromagnetic", "kind_of_order_is_decided_in_this_method": true, "net_moment_μB_per_formula_unit": 0.0, "site_moments_μB": {"Cu": [0.63, -0.63], "Pu": [2.78, -2.78], "O1": [0.06, -0.06], "O3": [0.07, -0.07]}, "with_spin_orbit": {"sizes_of_spin_moments_μB": {"Cu": 0.63, "Pu": 2.59}}, "without_it_on_the_same_k_points": {"sizes_of_spin_moments_μB": {"Cu": 0.63, "Pu": 2.78}}, "list_of_orders_from_another_structure_or_filling": [{"order": "the ground state's order (spins opposed in 1/3 of the Cu–Pu pairs at 4.19 Å and 2/3 of the Pu–Pu pairs at 4.33 Å)", "energy_meV_per_magnetic_atom": -39}, {"order": "spins opposed in 1/3 of the Cu–Pu pairs at 4.19 Å and 1/3 of the Pu–Pu pairs at 4.33 Å", "energy_meV_per_magnetic_atom": -39}, {"order": "spins opposed in 2/3 of the Cu–Pu pairs at 4.19 Å and 1/3 of the Pu–Pu pairs at 4.33 Å", "energy_meV_per_magnetic_atom": -32}, {"order": "Cu opposed to Pu (spins opposed in all of the Cu–Pu pairs at 4.19 Å and none of the Pu–Pu pairs at 4.33 Å)", "energy_meV_per_magnetic_atom": -7.7}, {"order": "parallel spins", "energy_meV_per_magnetic_atom": 0}]}, "ground_state": {"method": "r²SCAN", "program": "dft", "energy_above_hull_meV_per_atom": 23}, "notes_on_the_results": {"notes": ["By their coarse meshes of k-points, the list's energies can be several meV off.", "The crystal's relaxation began in space group P-3m1 with 15 atoms in the primitive cell, and didn't keep that symmetry.", "Spins are parallel out to 4.09 Å, and opposed in all of the Pu–Pu pairs at 4.33 Å and in none at 4.38 Å. The spins form (100) layers 1.7 to 1.9 Å apart, three up and three down. The pairs that O bridges at over 140° are Cu–O–Pu at 4.09 Å (176°) and 4.43 Å (177°), 1/3 opposed; and Pu–O–Pu at 4.33 Å (180°) and 4.38 Å (180°), 2/3 opposed.", "This is the lowest state found from 15 collinear starts. The list's distances and energies, per Cu or Pu atom, are from rougher runs with fewer k-points, on the structure to which parallel spins first relaxed. With the two compared states relaxed and with the full k-points, this state lies 10.3 meV per Cu or Pu atom below parallel spins. The list leaves out further states, from −13.5 up. In the list, the states at −7.7 and 0 are metals.", "Parallel spins gain 118 meV per Cu or Pu atom on leaving the crystal's symmetry, under which the electrons share a degenerate level's orbitals equally. That comes from filling some of those orbitals rather than others, together with the distortion, and mostly from the filling if the atoms hardly move. The comparison of the orders allows for it.", "The list is from before parallel spins gained 118 meV per Cu or Pu atom, so its differences hold much of that gain, and aren't couplings of the spins."]}}